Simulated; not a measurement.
{"formula": "La7Pt2Ag", "space_group": "P4/mbm", "property": "electric field gradients and quadrupole couplings", "method": {"name": "r²SCAN", "program": "dft", "known_error": "These runs use the DFT code's usual PAW data, as the ground state did."}, "notes": ["The gradients are for atoms at rest. Vzz is the tensor's principal value of largest size. A coupling is the size of eQVzz/h, for the isotope's tabulated quadrupole moment Q (Stone, IAEA, INDC(NDS)-0833, 2021). A site's number counts its element's sites in the structure's order.", "Spin–orbit coupling is left out, which can move the gradients at and beside Pt. In our tests it moved some heavy elements' by next to nothing, and Bi's in Bi₂Se₃ by over half.", "At La1, La2, La3 and Ag, a coarser mesh of k-points may change the gradient by up to a quarter, or by 0.04 × 10²¹ V/m² where it is small.", "We haven't compared a gradient at Pt with measurement, so the known error doesn't cover it."], "caution": "The crystal's structure or ground state is in some doubt; see the notes after the results.", "structure": {"cell": {"a": 12.637, "c": 3.926}, "sites": [["La", "2c", 0, 0.5, 0.5], ["La", "4g", 0.1807, 0.6807, 0], ["La", "8j", 0.0589, 0.2052, 0.5], ["Pt", "4g", 0.3675, 0.8675, 0], ["Ag", "2a", 0, 0, 0]], "relaxed_in": "r²SCAN", "starting_structure": "a guess, made by putting other elements into another crystal's structure, and relaxing or resizing it with learned potentials"}, "values": {"sites": {"La1": {"Vzz_1e21_V_per_m2": 14.6, "asymmetry": 0.53, "isotope": "139La", "quadrupole_coupling_size_MHz": 72.6, "highest_NQR_line_MHz": 15.1}, "La2": {"Vzz_1e21_V_per_m2": 5.89, "asymmetry": 0.31, "isotope": "139La", "quadrupole_coupling_size_MHz": 29.3, "highest_NQR_line_MHz": 6.22}, "La3": {"Vzz_1e21_V_per_m2": 11.7, "asymmetry": 0.42, "isotope": "139La", "quadrupole_coupling_size_MHz": 58.3, "highest_NQR_line_MHz": 12.3}, "Pt": {"Vzz_1e21_V_per_m2": 29.5, "asymmetry": 0.28, "Vzz_axis": "along c"}, "Ag": {"Vzz_1e21_V_per_m2": 2.76, "asymmetry": 0.47}}}, "ground_state": {"method": "r²SCAN", "program": "dft", "energy_above_hull_meV_per_atom": null, "magnetic_order": "antiferromagnetic"}, "notes_on_the_results": {"notes": ["The gradient at Pt is what is left of large parts that cancel.", "The gradients are those of the magnetic state, whose order, uneven filling of the orbitals or slight distortion can give a site a gradient or an asymmetry that the structure's symmetry forbids. Where it makes a site's atoms differ, the largest is given. Vzz runs from +11.0 to +11.7 at La3. An NQR line leaves out the hyperfine field of that order, which would split it.", "The remaining notes are on the crystal's structure and ground state.", "Only some starts reach its moments, and DFT often gives such a metal moments that the real one lacks, so this one's may not be real.", "We don't give the energy above the hull, which is in doubt."]}, "run_times": {"this_property": ["r²SCAN single point with electric field gradients (20 atoms, 312 k-points, spin-polarised): 34 min on 16 vCPUs (Intel Xeon).", "r²SCAN single point with electric field gradients on a coarser k-mesh as a check (20 atoms, 144 k-points, spin-polarised): 15 min on 16 vCPUs (Intel Xeon).", "Together these used 13 vCPU-hours."]}}